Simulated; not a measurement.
{"series": "An insertion into one of a surface atom's bonds (the etchant: CF₂; the surface: α-cristobalite SiO₂(101) with 4.9 single silanols per nm²; the site: 1; the atom's end groups at first: F; the kind of bond: one to the solid; the earlier steps' gas: HF)", "what_changes": "the number of earlier steps on that atom", "about": "These values are gathered from the members' own records, and the series may have further members that aren't given here. A pair of members is compared in the methods that have both. The methods disagree on it if two put it in opposite orders, each by more than any stated margin, and it's otherwise too close to tell if one is within that margin. Signs are counted likewise. A percentage is null where the mean size is within the margin. Agreement between methods doesn't show that they're right.", "quantities": [{"quantity": "the barrier from the lowest earlier minimum on the surface to the saddle, in eV", "methods_and_checks": ["Plane-wave PAW DFT on slabs in VASP 6.6.1, with no zero-point terms. A learned potential proposed the structures, r²SCAN+rVV10 converged them, and any other method is a single point on those. Where 17 saddles from the same search were set against experiments, mostly for small molecules on silicon and metals, r²SCAN+rVV10's energy from the gas was off by 0.38 eV on average (70% of their mean size), and too low in 16. Against seven measured activation energies of eliminations from silanes, halodisilanes and germanes in the gas, r²SCAN+rVV10 with zero-point terms was off by 0.18 eV on average (8%), and missed our mark on the changes between like reactions (0.28 eV off, or about 100% of their mean size). On those molecules ωB97M-V (7%) and CCSD(T) (5%) met our marks. These checks, and any counts of repeated searches, are from calculations in our DFT code, another code. The quickest 26 of 28 steps that were searched afresh in both codes had the same sort of outcome, though in one a search found only a part of the path. Their r²SCAN+rVV10 barriers and other energies differed by a mean 0.018 eV (under 2%), and by at most 0.05 eV but for two reaction energies (0.13 and 0.28 eV), whose searches probably found different products. The other 2 weren't compared. RPBE has no dispersion term, so can put a state that dispersion binds, as it does a large adsorbed molecule, far too high. The methods' agreement is therefore also counted without it. A value “on a cluster” is a hybrid's on the slab, corrected to the named method on a cluster that is cut from it, and so isn't independent of that hybrid's."], "members": [{"member": "0, (*O)₃SiF, bond to *O (a back bond)", "r²SCAN+rVV10": 0.71, "CCSD(T) on a cluster": 1.13, "HSE06-D3(BJ)": 0.82, "rev-vdW-DF2": 0.7, "RPBE": 0.99, "ωB97M-V on a cluster": 1.02}, {"member": "2, (*O)SiF₃, bond to *O (a back bond)", "r²SCAN+rVV10": 0.72, "CCSD(T) on a cluster": 1.21, "HSE06-D3(BJ)": 0.86, "rev-vdW-DF2": 0.7, "RPBE": 1.03, "ωB97M-V on a cluster": 1.07}], "agreement": {"margin": 0.03, "all methods but CCSD(T) on a cluster and RPBE and ωB97M-V on a cluster": {"on_each_member's_sign": {"agree": 2, "disagree": 0}, "on_each_pair's_order": {"agree": 0, "disagree": 0, "too_close_to_tell": 1}}, "all methods": {"on_each_member's_sign": {"agree": 2, "disagree": 0}, "on_each_pair's_order": {"agree": 0, "disagree": 0, "too_close_to_tell": 1}}, "HSE06-D3(BJ) against r²SCAN+rVV10": {"on_each_member's_sign": {"agree": 2, "disagree": 0}, "on_each_pair's_order": {"agree": 0, "disagree": 0, "too_close_to_tell": 1}, "mean_difference": 0.125, "mean_absolute_difference_as_percent_of_the_mean_size": 17.5, "mean_absolute_difference_in_changes_between_members_as_percent_of_their_mean_size": null}, "rev-vdW-DF2 against r²SCAN+rVV10": {"on_each_member's_sign": {"agree": 2, "disagree": 0}, "on_each_pair's_order": {"agree": 0, "disagree": 0, "too_close_to_tell": 1}, "mean_difference": -0.015, "mean_absolute_difference_as_percent_of_the_mean_size": 2.1, "mean_absolute_difference_in_changes_between_members_as_percent_of_their_mean_size": null}, "CCSD(T) on a cluster against r²SCAN+rVV10": {"on_each_member's_sign": {"agree": 2, "disagree": 0}, "on_each_pair's_order": {"agree": 0, "disagree": 0, "too_close_to_tell": 1}, "mean_difference": 0.455, "mean_absolute_difference_as_percent_of_the_mean_size": 63.6, "mean_absolute_difference_in_changes_between_members_as_percent_of_their_mean_size": null}, "RPBE against r²SCAN+rVV10": {"on_each_member's_sign": {"agree": 2, "disagree": 0}, "on_each_pair's_order": {"agree": 0, "disagree": 0, "too_close_to_tell": 1}, "mean_difference": 0.295, "mean_absolute_difference_as_percent_of_the_mean_size": 41.3, "mean_absolute_difference_in_changes_between_members_as_percent_of_their_mean_size": null}, "ωB97M-V on a cluster against r²SCAN+rVV10": {"on_each_member's_sign": {"agree": 2, "disagree": 0}, "on_each_pair's_order": {"agree": 0, "disagree": 0, "too_close_to_tell": 1}, "mean_difference": 0.33, "mean_absolute_difference_as_percent_of_the_mean_size": 46.2, "mean_absolute_difference_in_changes_between_members_as_percent_of_their_mean_size": null}}}, {"quantity": "the largest rise on the whole way from the reactants to the products, any desorption included, in eV", "methods_and_checks": ["Plane-wave PAW DFT on slabs in VASP 6.6.1, with no zero-point terms. A learned potential proposed the structures, r²SCAN+rVV10 converged them, and any other method is a single point on those. Where 17 saddles from the same search were set against experiments, mostly for small molecules on silicon and metals, r²SCAN+rVV10's energy from the gas was off by 0.38 eV on average (70% of their mean size), and too low in 16. Against seven measured activation energies of eliminations from silanes, halodisilanes and germanes in the gas, r²SCAN+rVV10 with zero-point terms was off by 0.18 eV on average (8%), and missed our mark on the changes between like reactions (0.28 eV off, or about 100% of their mean size). On those molecules ωB97M-V (7%) and CCSD(T) (5%) met our marks. These checks, and any counts of repeated searches, are from calculations in our DFT code, another code. The quickest 26 of 28 steps that were searched afresh in both codes had the same sort of outcome, though in one a search found only a part of the path. Their r²SCAN+rVV10 barriers and other energies differed by a mean 0.018 eV (under 2%), and by at most 0.05 eV but for two reaction energies (0.13 and 0.28 eV), whose searches probably found different products. The other 2 weren't compared. RPBE has no dispersion term, so can put a state that dispersion binds, as it does a large adsorbed molecule, far too high. The methods' agreement is therefore also counted without it. A value “on a cluster” is a hybrid's on the slab, corrected to the named method on a cluster that is cut from it, and so isn't independent of that hybrid's."], "members": [{"member": "0, (*O)₃SiF, bond to *O (a back bond)", "r²SCAN+rVV10": 0.71, "CCSD(T) on a cluster": 1.13, "HSE06-D3(BJ)": 0.82, "rev-vdW-DF2": 0.7, "RPBE": 0.99, "ωB97M-V on a cluster": 1.02}, {"member": "2, (*O)SiF₃, bond to *O (a back bond)", "r²SCAN+rVV10": 0.72, "CCSD(T) on a cluster": 1.21, "HSE06-D3(BJ)": 0.86, "rev-vdW-DF2": 0.7, "RPBE": 1.03, "ωB97M-V on a cluster": 1.07}], "agreement": {"margin": 0.03, "all methods but CCSD(T) on a cluster and RPBE and ωB97M-V on a cluster": {"on_each_member's_sign": {"agree": 2, "disagree": 0}, "on_each_pair's_order": {"agree": 0, "disagree": 0, "too_close_to_tell": 1}}, "all methods": {"on_each_member's_sign": {"agree": 2, "disagree": 0}, "on_each_pair's_order": {"agree": 0, "disagree": 0, "too_close_to_tell": 1}}, "HSE06-D3(BJ) against r²SCAN+rVV10": {"on_each_member's_sign": {"agree": 2, "disagree": 0}, "on_each_pair's_order": {"agree": 0, "disagree": 0, "too_close_to_tell": 1}, "mean_difference": 0.125, "mean_absolute_difference_as_percent_of_the_mean_size": 17.5, "mean_absolute_difference_in_changes_between_members_as_percent_of_their_mean_size": null}, "rev-vdW-DF2 against r²SCAN+rVV10": {"on_each_member's_sign": {"agree": 2, "disagree": 0}, "on_each_pair's_order": {"agree": 0, "disagree": 0, "too_close_to_tell": 1}, "mean_difference": -0.015, "mean_absolute_difference_as_percent_of_the_mean_size": 2.1, "mean_absolute_difference_in_changes_between_members_as_percent_of_their_mean_size": null}, "CCSD(T) on a cluster against r²SCAN+rVV10": {"on_each_member's_sign": {"agree": 2, "disagree": 0}, "on_each_pair's_order": {"agree": 0, "disagree": 0, "too_close_to_tell": 1}, "mean_difference": 0.455, "mean_absolute_difference_as_percent_of_the_mean_size": 63.6, "mean_absolute_difference_in_changes_between_members_as_percent_of_their_mean_size": null}, "RPBE against r²SCAN+rVV10": {"on_each_member's_sign": {"agree": 2, "disagree": 0}, "on_each_pair's_order": {"agree": 0, "disagree": 0, "too_close_to_tell": 1}, "mean_difference": 0.295, "mean_absolute_difference_as_percent_of_the_mean_size": 41.3, "mean_absolute_difference_in_changes_between_members_as_percent_of_their_mean_size": null}, "ωB97M-V on a cluster against r²SCAN+rVV10": {"on_each_member's_sign": {"agree": 2, "disagree": 0}, "on_each_pair's_order": {"agree": 0, "disagree": 0, "too_close_to_tell": 1}, "mean_difference": 0.33, "mean_absolute_difference_as_percent_of_the_mean_size": 46.2, "mean_absolute_difference_in_changes_between_members_as_percent_of_their_mean_size": null}}}, {"quantity": "the saddle's energy from the gas, in eV", "methods_and_checks": ["Plane-wave PAW DFT on slabs in VASP 6.6.1, with no zero-point terms. A learned potential proposed the structures, r²SCAN+rVV10 converged them, and any other method is a single point on those. Where 17 saddles from the same search were set against experiments, mostly for small molecules on silicon and metals, r²SCAN+rVV10's energy from the gas was off by 0.38 eV on average (70% of their mean size), and too low in 16. Against seven measured activation energies of eliminations from silanes, halodisilanes and germanes in the gas, r²SCAN+rVV10 with zero-point terms was off by 0.18 eV on average (8%), and missed our mark on the changes between like reactions (0.28 eV off, or about 100% of their mean size). On those molecules ωB97M-V (7%) and CCSD(T) (5%) met our marks. These checks, and any counts of repeated searches, are from calculations in our DFT code, another code. The quickest 26 of 28 steps that were searched afresh in both codes had the same sort of outcome, though in one a search found only a part of the path. Their r²SCAN+rVV10 barriers and other energies differed by a mean 0.018 eV (under 2%), and by at most 0.05 eV but for two reaction energies (0.13 and 0.28 eV), whose searches probably found different products. The other 2 weren't compared. RPBE has no dispersion term, so can put a state that dispersion binds, as it does a large adsorbed molecule, far too high. The methods' agreement is therefore also counted without it. A value “on a cluster” is a hybrid's on the slab, corrected to the named method on a cluster that is cut from it, and so isn't independent of that hybrid's."], "members": [{"member": "0, (*O)₃SiF, bond to *O (a back bond)", "r²SCAN+rVV10": 0.29, "CCSD(T) on a cluster": 0.73, "HSE06-D3(BJ)": 0.42, "rev-vdW-DF2": 0.3, "RPBE": 0.87, "ωB97M-V on a cluster": 0.61}, {"member": "2, (*O)SiF₃, bond to *O (a back bond)", "r²SCAN+rVV10": 0.31, "CCSD(T) on a cluster": 0.87, "HSE06-D3(BJ)": 0.53, "rev-vdW-DF2": 0.36, "RPBE": 1.01, "ωB97M-V on a cluster": 0.74}], "agreement": {"margin": 0.03, "all methods but CCSD(T) on a cluster and RPBE and ωB97M-V on a cluster": {"on_each_member's_sign": {"agree": 2, "disagree": 0}, "on_each_pair's_order": {"agree": 0, "disagree": 0, "too_close_to_tell": 1}}, "all methods": {"on_each_member's_sign": {"agree": 2, "disagree": 0}, "on_each_pair's_order": {"agree": 0, "disagree": 0, "too_close_to_tell": 1}}, "HSE06-D3(BJ) against r²SCAN+rVV10": {"on_each_member's_sign": {"agree": 2, "disagree": 0}, "on_each_pair's_order": {"agree": 0, "disagree": 0, "too_close_to_tell": 1}, "mean_difference": 0.175, "mean_absolute_difference_as_percent_of_the_mean_size": 58.3, "mean_absolute_difference_in_changes_between_members_as_percent_of_their_mean_size": null}, "rev-vdW-DF2 against r²SCAN+rVV10": {"on_each_member's_sign": {"agree": 2, "disagree": 0}, "on_each_pair's_order": {"agree": 0, "disagree": 0, "too_close_to_tell": 1}, "mean_difference": 0.03, "mean_absolute_difference_as_percent_of_the_mean_size": 10.0, "mean_absolute_difference_in_changes_between_members_as_percent_of_their_mean_size": null}, "CCSD(T) on a cluster against r²SCAN+rVV10": {"on_each_member's_sign": {"agree": 2, "disagree": 0}, "on_each_pair's_order": {"agree": 0, "disagree": 0, "too_close_to_tell": 1}, "mean_difference": 0.5, "mean_absolute_difference_as_percent_of_the_mean_size": 166.7, "mean_absolute_difference_in_changes_between_members_as_percent_of_their_mean_size": null}, "RPBE against r²SCAN+rVV10": {"on_each_member's_sign": {"agree": 2, "disagree": 0}, "on_each_pair's_order": {"agree": 0, "disagree": 0, "too_close_to_tell": 1}, "mean_difference": 0.64, "mean_absolute_difference_as_percent_of_the_mean_size": 213.3, "mean_absolute_difference_in_changes_between_members_as_percent_of_their_mean_size": null}, "ωB97M-V on a cluster against r²SCAN+rVV10": {"on_each_member's_sign": {"agree": 2, "disagree": 0}, "on_each_pair's_order": {"agree": 0, "disagree": 0, "too_close_to_tell": 1}, "mean_difference": 0.375, "mean_absolute_difference_as_percent_of_the_mean_size": 125.0, "mean_absolute_difference_in_changes_between_members_as_percent_of_their_mean_size": null}}}, {"quantity": "the adsorption energy, in eV", "methods_and_checks": ["Plane-wave PAW DFT on slabs in VASP 6.6.1, with no zero-point terms. A learned potential proposed the structures, r²SCAN+rVV10 converged them, and any other method is a single point on those. Where 17 saddles from the same search were set against experiments, mostly for small molecules on silicon and metals, r²SCAN+rVV10's energy from the gas was off by 0.38 eV on average (70% of their mean size), and too low in 16. Against seven measured activation energies of eliminations from silanes, halodisilanes and germanes in the gas, r²SCAN+rVV10 with zero-point terms was off by 0.18 eV on average (8%), and missed our mark on the changes between like reactions (0.28 eV off, or about 100% of their mean size). On those molecules ωB97M-V (7%) and CCSD(T) (5%) met our marks. These checks, and any counts of repeated searches, are from calculations in our DFT code, another code. The quickest 26 of 28 steps that were searched afresh in both codes had the same sort of outcome, though in one a search found only a part of the path. Their r²SCAN+rVV10 barriers and other energies differed by a mean 0.018 eV (under 2%), and by at most 0.05 eV but for two reaction energies (0.13 and 0.28 eV), whose searches probably found different products. The other 2 weren't compared. RPBE has no dispersion term, so can put a state that dispersion binds, as it does a large adsorbed molecule, far too high. The methods' agreement is therefore also counted without it. A value “on a cluster” is a hybrid's on the slab, corrected to the named method on a cluster that is cut from it, and so isn't independent of that hybrid's."], "members": [{"member": "0, (*O)₃SiF, bond to *O (a back bond)", "r²SCAN+rVV10": -0.43, "CCSD(T) on a cluster": -0.4, "HSE06-D3(BJ)": -0.4, "rev-vdW-DF2": -0.4, "RPBE": -0.12, "ωB97M-V on a cluster": -0.4}, {"member": "2, (*O)SiF₃, bond to *O (a back bond)", "r²SCAN+rVV10": -0.41, "CCSD(T) on a cluster": -0.33, "HSE06-D3(BJ)": -0.34, "rev-vdW-DF2": -0.34, "RPBE": -0.02, "ωB97M-V on a cluster": -0.33}], "agreement": {"margin": 0.03, "all methods but CCSD(T) on a cluster and RPBE and ωB97M-V on a cluster": {"on_each_member's_sign": {"agree": 2, "disagree": 0}, "on_each_pair's_order": {"agree": 0, "disagree": 0, "too_close_to_tell": 1}}, "all methods": {"on_each_member's_sign": {"agree": 1, "disagree": 0, "too_close_to_tell": 1}, "on_each_pair's_order": {"agree": 0, "disagree": 0, "too_close_to_tell": 1}}, "HSE06-D3(BJ) against r²SCAN+rVV10": {"on_each_member's_sign": {"agree": 2, "disagree": 0}, "on_each_pair's_order": {"agree": 0, "disagree": 0, "too_close_to_tell": 1}, "mean_difference": 0.05, "mean_absolute_difference_as_percent_of_the_mean_size": 11.9, "mean_absolute_difference_in_changes_between_members_as_percent_of_their_mean_size": null}, "rev-vdW-DF2 against r²SCAN+rVV10": {"on_each_member's_sign": {"agree": 2, "disagree": 0}, "on_each_pair's_order": {"agree": 0, "disagree": 0, "too_close_to_tell": 1}, "mean_difference": 0.05, "mean_absolute_difference_as_percent_of_the_mean_size": 11.9, "mean_absolute_difference_in_changes_between_members_as_percent_of_their_mean_size": null}, "CCSD(T) on a cluster against r²SCAN+rVV10": {"on_each_member's_sign": {"agree": 2, "disagree": 0}, "on_each_pair's_order": {"agree": 0, "disagree": 0, "too_close_to_tell": 1}, "mean_difference": 0.055, "mean_absolute_difference_as_percent_of_the_mean_size": 13.1, "mean_absolute_difference_in_changes_between_members_as_percent_of_their_mean_size": null}, "RPBE against r²SCAN+rVV10": {"on_each_member's_sign": {"agree": 1, "disagree": 0, "too_close_to_tell": 1}, "on_each_pair's_order": {"agree": 0, "disagree": 0, "too_close_to_tell": 1}, "mean_difference": 0.35, "mean_absolute_difference_as_percent_of_the_mean_size": 83.3, "mean_absolute_difference_in_changes_between_members_as_percent_of_their_mean_size": null}, "ωB97M-V on a cluster against r²SCAN+rVV10": {"on_each_member's_sign": {"agree": 2, "disagree": 0}, "on_each_pair's_order": {"agree": 0, "disagree": 0, "too_close_to_tell": 1}, "mean_difference": 0.055, "mean_absolute_difference_as_percent_of_the_mean_size": 13.1, "mean_absolute_difference_in_changes_between_members_as_percent_of_their_mean_size": null}}}, {"quantity": "the reaction energy, in eV", "methods_and_checks": ["Plane-wave PAW DFT on slabs in VASP 6.6.1, with no zero-point terms. A learned potential proposed the structures, r²SCAN+rVV10 converged them, and any other method is a single point on those. Where 17 saddles from the same search were set against experiments, mostly for small molecules on silicon and metals, r²SCAN+rVV10's energy from the gas was off by 0.38 eV on average (70% of their mean size), and too low in 16. Against seven measured activation energies of eliminations from silanes, halodisilanes and germanes in the gas, r²SCAN+rVV10 with zero-point terms was off by 0.18 eV on average (8%), and missed our mark on the changes between like reactions (0.28 eV off, or about 100% of their mean size). On those molecules ωB97M-V (7%) and CCSD(T) (5%) met our marks. These checks, and any counts of repeated searches, are from calculations in our DFT code, another code. The quickest 26 of 28 steps that were searched afresh in both codes had the same sort of outcome, though in one a search found only a part of the path. Their r²SCAN+rVV10 barriers and other energies differed by a mean 0.018 eV (under 2%), and by at most 0.05 eV but for two reaction energies (0.13 and 0.28 eV), whose searches probably found different products. The other 2 weren't compared. RPBE has no dispersion term, so can put a state that dispersion binds, as it does a large adsorbed molecule, far too high. The methods' agreement is therefore also counted without it. A value “on a cluster” is a hybrid's on the slab, corrected to the named method on a cluster that is cut from it, and so isn't independent of that hybrid's."], "members": [{"member": "0, (*O)₃SiF, bond to *O (a back bond)", "r²SCAN+rVV10": -0.83, "CCSD(T) on a cluster": -0.45, "HSE06-D3(BJ)": -0.79, "rev-vdW-DF2": -0.74, "RPBE": 0.0, "ωB97M-V on a cluster": -0.53}, {"member": "2, (*O)SiF₃, bond to *O (a back bond)", "note": "It's to the lowest product found. The path's own is -0.89 eV in r²SCAN+rVV10.", "r²SCAN+rVV10": -1.07, "HSE06-D3(BJ)": -1.0, "rev-vdW-DF2": -1.04, "RPBE": -0.53}], "agreement": {"margin": 0.03, "all methods but CCSD(T) on a cluster and RPBE and ωB97M-V on a cluster": {"on_each_member's_sign": {"agree": 2, "disagree": 0}, "on_each_pair's_order": {"agree": 1, "disagree": 0}}, "all methods": {"on_each_member's_sign": {"agree": 1, "disagree": 0, "too_close_to_tell": 1}, "on_each_pair's_order": {"agree": 1, "disagree": 0}}, "HSE06-D3(BJ) against r²SCAN+rVV10": {"on_each_member's_sign": {"agree": 2, "disagree": 0}, "on_each_pair's_order": {"agree": 1, "disagree": 0}, "mean_difference": 0.055, "mean_absolute_difference_as_percent_of_the_mean_size": 5.8, "mean_absolute_difference_in_changes_between_members_as_percent_of_their_mean_size": 12.5}, "rev-vdW-DF2 against r²SCAN+rVV10": {"on_each_member's_sign": {"agree": 2, "disagree": 0}, "on_each_pair's_order": {"agree": 1, "disagree": 0}, "mean_difference": 0.06, "mean_absolute_difference_as_percent_of_the_mean_size": 6.3, "mean_absolute_difference_in_changes_between_members_as_percent_of_their_mean_size": 25.0}, "RPBE against r²SCAN+rVV10": {"on_each_member's_sign": {"agree": 1, "disagree": 0, "too_close_to_tell": 1}, "on_each_pair's_order": {"agree": 1, "disagree": 0}, "mean_difference": 0.685, "mean_absolute_difference_as_percent_of_the_mean_size": 72.1, "mean_absolute_difference_in_changes_between_members_as_percent_of_their_mean_size": 120.8}}}]}